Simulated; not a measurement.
{"material": "amorphous SiO₂/largely crystalline HfO₂ with an oxide layer of 75% Na and 25% Sn", "family": "dipole layers between amorphous silica and largely crystalline hafnia", "design": {"dopant": "Sn", "codopant": "Na", "share": 75}, "added_cations_1e14_per_cm2": {"Na": 5.44, "Sn": 1.81}, "method": "Learned potentials made this structure. NEP89 quenched the two films, and PET-MAD relaxed them, and then, with every mass set to 25 u, melted the middle of the stack at 5000 K, held it at 3200 K for 4.5 ps, cooled it to 1400 K in 9 ps and then to 100 K, and relaxed it. r²SCAN at 500 eV (PAW, Γ point, dipole correction) then relaxed it for up to 12 steps, towards 0.12 eV/Å. Atoms tagged 0 stayed where the potentials put them, and those tagged 2 moved as one body. The undoped stacks' and crystalline oxides' values were calculated beforehand in the DFT code, with the same PAW files. A threshold shift is the vacuum step of a blank, which is the same stack with a layer of HfO₂, less this stack's.", "check_against_measurements": "This method missed its check: for six elements, differences between mean shifts were 0.32 V off, where 0.25 was allowed and predicting no change gives 0.44. That supports a large change's direction, and not its size. The other quantities are unchecked. No measured shift was compared for Na. No measured shift was compared for Sn.", "limits": "There is no silicon channel, gate metal or fixed charge, and the layer was put at the interface by hand. The potentials have no explicit long-range electrostatics. PET-MAD's energies favour large dipoles more than r²SCAN's do, so it probably exaggerates differences between layers. The slab's free faces can set its gap. The melt's height is fixed by an assumed volume for each oxide, which the added thickness mostly repeats.", "note": "This is one small glass. Its step scatters from glass to glass by 0.6 to 1.2 V, depending on the layer, so only the mean of many is a prediction. A state's shares are as the DFT code divides it among the atoms, and another division would give other shares.", "zero_of_the_shifts": "The blank only adds HfO₂ to HfO₂, which should shift nothing, yet its vacuum step lies 0.26 ± 0.05 V from that of the stack with no layer, for an unknown cause. So the zero of these shifts is unsure by about that much, and those from the blank were mostly more negative than the measured ones.", "threshold_shift_of_all_cells_V": {"mean": -1.238, "standard_error": 0.077, "cells": 121, "mean_from_the_stack_with_no_layer": -0.966}, "r2SCAN": {"vacuum_step_hafnia_less_silica_eV": 0.521, "slab_gap_eV": 2.909, "highest_filled_state_shares": {"O": 0.95, "Si": 0.0, "Hf": 0.04, "Sn": 0.0, "Na": 0.0}, "lowest_empty_state_shares": {"O": 0.58, "Si": 0.05, "Hf": 0.06, "Sn": 0.26, "Na": 0.05}, "threshold_shift_V": -2.08, "largest_force_left_eV_per_angstrom": 0.211, "dopants": {"Na": {"effective_coordination_number": 3.93, "oxygen_bond_angstrom": 2.326, "share_of_its_oxygens_on_Si": 0.6, "share_of_its_oxygens_on_Hf": 0.5}, "Sn": {"effective_coordination_number": 4.93, "oxygen_bond_angstrom": 2.045, "share_of_its_oxygens_on_Si": 0.25, "share_of_its_oxygens_on_Hf": 0.62}}, "Si_O_Si_bridges": 43, "oxygens_on_one_Si": 10, "O_O_bonds": 0}, "structure_from_the_learned_potentials": {"cell_angstrom": [10.5, 10.5, 28.0], "elements": "O O Si O O O O Si Si O O Si O O O Si O O Si Si Si O O Si O O O Si O O Si Si O O O O O Si Si O O O Si Si O O Si O O Si O O O O O O O O O Si O Si Si O O O O Si Si O O Si O Hf O Hf O Hf Hf O O Hf Hf O O O O Hf O O O O O O O Hf O Hf O Hf O Hf O O Hf O O Hf O O O Hf O Hf O O O O O Hf O O O Hf O O O O Hf Hf O Hf Hf Hf O O O Hf O O O O O Hf O Sn Na Na O Na O Na O O O Na Sn O Na", "tags": "011101000101001110010010000011001100010010101110111010100001101011110111112211121121222211222112111112122111222222221111121112121221121222211222111111111111111", "positions_angstrom": [[2.293, 9.936, 7.076], [7.73, 0.637, 10.013], [8.028, 5.344, 15.972], [3.375, 4.816, 10.986], [10.026, 10.475, 7.281], [0.559, 5.019, 11.965], [7.614, 9.796, 5.972], [3.198, 8.731, 6.481], [0.568, 2.601, 8.549], [4.27, 1.674, 12.515], [9.346, 1.275, 5.184], [3.89, 1.331, 11.0], [1.461, 1.271, 8.557], [9.196, 4.045, 5.316], [5.826, 3.984, 11.882], [6.721, 5.989, 9.565], [7.285, 7.97, 12.427], [6.15, 9.936, 8.128], [1.002, 10.329, 7.975], [7.358, 4.078, 11.362], [3.392, 6.002, 7.358], [3.493, 7.612, 7.634], [8.068, 5.343, 12.105], [0.441, 7.893, 5.681], [5.853, 1.203, 6.166], [0.282, 7.858, 7.323], [1.754, 5.787, 7.424], [6.083, 5.442, 6.623], [7.879, 7.003, 10.033], [5.066, 0.306, 10.381], [0.398, 6.431, 8.133], [9.341, 2.633, 6.105], [7.242, 4.461, 9.785], [3.853, 2.576, 9.959], [2.081, 8.043, 5.409], [0.166, 2.857, 7.007], [4.703, 9.292, 6.0], [3.125, 3.968, 9.592], [6.062, 10.117, 6.511], [10.09, 9.16, 5.1], [4.518, 5.877, 13.163], [6.029, 2.026, 8.627], [2.128, 8.707, 13.02], [9.2, 10.286, 5.876], [0.848, 9.594, 9.46], [1.558, 3.707, 9.231], [0.992, 10.448, 10.847], [9.614, 5.577, 7.537], [10.1, 0.796, 11.15], [4.783, 5.246, 11.715], [9.664, 2.529, 9.354], [6.267, 6.156, 8.066], [3.663, 9.252, 12.998], [4.55, 5.86, 6.156], [2.408, 0.705, 10.915], [10.116, 6.56, 5.169], [7.469, 5.895, 5.85], [5.995, 3.833, 6.627], [8.076, 2.392, 7.084], [6.257, 0.582, 9.298], [6.81, 4.999, 14.971], [9.087, 5.544, 5.961], [8.912, 1.67, 10.481], [3.85, 4.76, 8.327], [9.778, 7.361, 11.827], [1.899, 7.278, 12.184], [5.474, 6.281, 10.621], [0.624, 6.481, 11.41], [6.465, 2.39, 7.109], [8.235, 2.719, 11.562], [0.612, 6.559, 9.725], [8.211, 6.959, 11.664], [6.147, 4.214, 19.28], [8.161, 0.376, 18.707], [4.576, 0.301, 20.891], [8.068, 1.562, 22.47], [2.856, 6.739, 18.268], [1.224, 5.655, 18.752], [2.538, 2.789, 16.605], [6.314, 2.714, 22.898], [4.357, 2.034, 17.514], [6.263, 8.296, 17.317], [9.814, 4.148, 21.367], [9.759, 4.331, 19.155], [4.575, 5.55, 20.885], [9.821, 0.272, 22.844], [1.064, 0.306, 20.886], [4.57, 6.81, 22.467], [6.418, 1.508, 18.915], [6.275, 6.853, 18.737], [9.823, 7.963, 22.896], [8.071, 8.278, 21.083], [4.573, 8.277, 21.078], [1.98, 1.847, 18.279], [5.055, 7.181, 15.968], [4.569, 1.563, 22.47], [6.214, 10.097, 14.212], [4.504, 5.633, 18.81], [9.708, 9.668, 19.296], [6.187, 2.988, 17.606], [0.99, 9.609, 12.213], [1.065, 1.563, 22.468], [9.802, 1.618, 18.556], [1.065, 3.03, 21.077], [1.067, 6.814, 22.463], [2.835, 9.849, 19.23], [9.419, 4.662, 15.543], [9.835, 3.254, 17.289], [6.324, 0.272, 22.841], [4.568, 3.024, 21.075], [2.817, 5.521, 22.829], [9.821, 9.4, 21.37], [8.063, 5.556, 20.886], [2.816, 4.144, 21.364], [8.065, 3.029, 21.079], [1.059, 5.554, 20.883], [0.59, 2.17, 15.948], [2.896, 4.426, 19.321], [6.33, 9.515, 19.186], [0.78, 0.208, 15.266], [7.907, 6.818, 16.674], [2.818, 7.96, 22.895], [5.885, 1.928, 15.31], [4.606, 0.328, 18.697], [3.258, 4.12, 15.175], [6.318, 5.521, 22.843], [10.022, 6.799, 18.639], [6.318, 7.962, 22.9], [4.859, 5.353, 15.219], [6.324, 9.396, 21.372], [8.076, 0.305, 20.888], [0.977, 0.28, 18.793], [8.295, 5.944, 18.815], [6.316, 4.147, 21.369], [7.661, 9.805, 16.94], [9.816, 2.714, 22.896], [2.818, 0.271, 22.837], [8.07, 6.81, 22.471], [2.817, 2.712, 22.895], [4.757, 9.625, 17.121], [0.873, 9.918, 16.973], [1.07, 8.28, 21.073], [9.814, 5.522, 22.839], [2.821, 9.396, 21.37], [1.154, 4.309, 17.255], [4.544, 0.726, 14.25], [5.275, 8.639, 11.291], [2.768, 8.462, 16.804], [7.889, 4.44, 17.406], [9.671, 4.14, 13.409], [1.549, 8.896, 14.522], [5.59, 8.025, 13.885], [4.94, 4.621, 17.11], [9.328, 0.288, 14.621], [2.793, 1.079, 15.163], [2.298, 4.814, 13.253], [7.506, 0.643, 15.401], [8.018, 1.995, 16.853], [9.107, 9.429, 12.808]]}, "structure_after_r2SCAN": {"cell_angstrom": [10.5, 10.5, 28.0], "elements": "O O Si O O O O Si Si O O Si O O O Si O O Si Si Si O O Si O O O Si O O Si Si O O O O O Si Si O O O Si Si O O Si O O Si O O O O O O O O O Si O Si Si O O O O Si Si O O Si O Hf O Hf O Hf Hf O O Hf Hf O O O O Hf O O O O O O O Hf O Hf O Hf O Hf O O Hf O O Hf O O O Hf O Hf O O O O O Hf O O O Hf O O O O Hf Hf O Hf Hf Hf O O O Hf O O O O O Hf O Sn Na Na O Na O Na O O O Na Sn O Na", "tags": "011101000101001110010010000011001100010010101110111010100001101011110111112211121121222211222112111112122111222222221111121112121221121222211222111111111111111", "positions_angstrom": [[2.293, 9.936, 7.076], [7.759, 0.573, 9.943], [7.554, 4.786, 15.844], [3.335, 4.726, 10.93], [10.026, 10.475, 7.281], [0.606, 4.78, 11.873], [7.614, 9.796, 5.972], [3.198, 8.731, 6.481], [0.568, 2.601, 8.549], [4.069, 1.537, 12.548], [9.346, 1.275, 5.184], [3.846, 1.248, 10.99], [1.461, 1.271, 8.557], [9.196, 4.045, 5.316], [5.745, 3.827, 11.793], [6.705, 5.909, 9.571], [7.349, 7.788, 12.458], [6.15, 9.936, 8.128], [1.002, 10.329, 7.975], [7.288, 3.943, 11.329], [3.392, 6.002, 7.358], [3.493, 7.612, 7.634], [8.015, 5.168, 12.116], [0.441, 7.893, 5.681], [5.853, 1.203, 6.166], [0.282, 7.858, 7.323], [1.754, 5.787, 7.424], [6.083, 5.442, 6.623], [7.909, 6.861, 10.052], [5.106, 0.304, 10.416], [0.398, 6.431, 8.133], [9.341, 2.633, 6.105], [7.214, 4.368, 9.754], [3.783, 2.484, 9.926], [2.081, 8.043, 5.409], [0.166, 2.857, 7.007], [4.703, 9.292, 6.0], [3.122, 3.91, 9.543], [6.062, 10.117, 6.511], [10.09, 9.16, 5.1], [4.386, 5.644, 13.136], [6.029, 2.026, 8.627], [1.985, 8.489, 12.945], [9.2, 10.286, 5.876], [0.81, 9.543, 9.408], [1.556, 3.71, 9.178], [0.966, 10.343, 10.819], [9.614, 5.577, 7.537], [10.109, 0.743, 11.118], [4.727, 5.127, 11.684], [9.668, 2.506, 9.352], [6.267, 6.156, 8.066], [3.464, 9.17, 12.983], [4.55, 5.86, 6.156], [2.399, 0.551, 10.848], [10.116, 6.56, 5.169], [7.469, 5.895, 5.85], [5.995, 3.833, 6.627], [8.076, 2.392, 7.084], [6.26, 0.573, 9.295], [6.335, 4.463, 14.834], [9.087, 5.544, 5.961], [8.919, 1.61, 10.453], [3.85, 4.76, 8.327], [9.809, 7.101, 11.865], [1.916, 7.137, 12.013], [5.471, 6.162, 10.634], [0.658, 6.265, 11.379], [6.465, 2.39, 7.109], [8.18, 2.598, 11.527], [0.592, 6.476, 9.711], [8.239, 6.761, 11.676], [5.684, 3.563, 19.133], [7.742, -0.261, 18.589], [4.108, -0.389, 20.741], [7.6, 0.873, 22.32], [2.409, 6.133, 18.186], [0.77, 5.073, 18.635], [2.123, 2.312, 16.539], [5.846, 2.024, 22.749], [3.882, 1.45, 17.427], [5.834, 7.713, 17.238], [9.346, 3.458, 21.218], [9.278, 3.669, 19.01], [4.107, 4.86, 20.736], [9.353, -0.418, 22.694], [0.596, -0.384, 20.737], [4.102, 6.12, 22.318], [5.987, 0.852, 18.712], [5.82, 6.206, 18.603], [9.355, 7.273, 22.747], [7.603, 7.589, 20.934], [4.104, 7.587, 20.929], [1.464, 1.246, 18.091], [4.585, 6.628, 15.934], [4.1, 0.873, 22.32], [5.889, 9.679, 14.013], [4.051, 4.991, 18.68], [9.261, 9.012, 19.139], [5.736, 2.353, 17.433], [0.888, 9.453, 12.139], [0.597, 0.873, 22.319], [9.341, 0.978, 18.412], [0.597, 2.34, 20.928], [0.599, 6.124, 22.314], [2.382, 9.224, 19.056], [8.96, 4.123, 15.441], [9.397, 2.662, 17.156], [5.856, -0.418, 22.692], [4.1, 2.334, 20.926], [2.349, 4.831, 22.68], [9.352, 8.71, 21.221], [7.595, 4.866, 20.737], [2.348, 3.454, 21.215], [7.597, 2.339, 20.93], [0.591, 4.864, 20.734], [0.187, 1.668, 15.808], [2.433, 3.766, 19.141], [5.861, 8.855, 19.044], [0.419, -0.278, 15.185], [7.421, 6.289, 16.477], [2.35, 7.271, 22.746], [5.488, 1.381, 15.307], [4.147, -0.277, 18.55], [2.804, 3.616, 14.979], [5.85, 4.831, 22.693], [9.525, 6.148, 18.516], [5.85, 7.272, 22.751], [4.384, 4.844, 15.125], [5.855, 8.706, 21.223], [7.608, -0.385, 20.739], [0.526, -0.344, 18.654], [7.804, 5.296, 18.715], [5.848, 3.458, 21.22], [7.235, 9.225, 16.786], [9.347, 2.025, 22.747], [2.35, -0.419, 22.688], [7.601, 6.12, 22.322], [2.349, 2.022, 22.745], [4.364, 9.094, 16.937], [0.432, 9.316, 16.823], [0.602, 7.59, 20.924], [9.346, 4.832, 22.69], [2.353, 8.706, 21.22], [0.696, 3.78, 17.108], [4.169, 0.277, 14.201], [5.485, 8.899, 11.813], [2.374, 7.869, 16.676], [7.384, 3.882, 17.254], [9.696, 4.038, 13.419], [1.318, 8.481, 14.398], [5.872, 7.333, 14.032], [4.452, 3.987, 16.958], [8.987, -0.203, 14.495], [2.389, 0.658, 15.034], [2.278, 3.651, 12.839], [7.164, 0.094, 15.28], [7.634, 1.462, 16.68], [9.088, 9.25, 12.574]]}, "run_times": ["melt and quench of 2 cells with the learned potential PET-MAD, 64 runs (159 atoms): 3,221 to 5,228 s each on 4 vCPUs (AMD EPYC, Intel Xeon).", "r²SCAN relaxation, 124 runs (159 atoms): 97 to 925 s each on 16 vCPUs (AMD EPYC, Intel Xeon).", "HSE06 single point, 4 runs (159 atoms): 355 to 766 s each on 16 vCPUs (AMD EPYC, Intel Xeon)."]}